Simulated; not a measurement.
{"formula": "CrAs2", "space_group": "C2/m", "property": "electron–phonon coupling and superconductivity", "method": {"name": "An attempt at harmonic phonons and their coupling to the electrons by linear response in r²SCAN, without spin–orbit coupling, and then at the isotropic Eliashberg equations, with an assumed μ* of 0.13, the conventional value (arXiv:cond-mat/9604124), which we take at the phonons' root mean square energy", "program": "dft", "known_error": "In our tests on 39 superconductors it gave 0.3 to 5.5 times the measured transition temperature, and typically 1.3 times, on 20 its λ was typically 1.5 times the value inferred from experiment, and a few metals that hardly superconduct, or don't, got transitions of up to 12 K."}, "notes": ["With an eighth of the points on the mesh for the Fermi surface, λ comes out within 1%. The full mesh's density of states is within 3% of the converged one. The phonons' own mesh wasn't refined. At q = (0, 0, 0.5), q = (0.5, 0.5, 0) and q = (1, 0, −0.5) in the reciprocal axes of the cell that is given, where a distortion would double the primitive cell, the phonons are merely interpolated, so an instability there could be missed.", "The remaining notes are on the crystal's structure and ground state.", "A real form can lie above another if it is made at high pressure or temperature. DFT can also misrank two forms, as r²SCAN puts rutile above anatase, and hcp Co above bcc.", "r²SCAN puts the magnetic metals Cr, Fe and Co too low in energy beside many of their compounds, so one that has been made can seem unstable, most of all where that element is among its competing phases.", "r²SCAN can give a metal moments that are too large, or that the real one lacks, and can choose the wrong order."], "caution": "Some of these results are doubtful; see the notes after them.", "structure": {"cell": {"a": 8.974, "b": 3.434, "c": 7.483, "beta": 120.58}, "sites": [["Cr", "4i", 0.1598, 0, 0.2034], ["As", "4i", 0.1483, 0, 0.5363], ["As", "4i", 0.4045, 0, 0.0948]], "relaxed_in": "r²SCAN", "starting_structure": "a calculated one from the Materials Project"}, "values": {"electron_phonon_coupling_lambda": null, "superconducting_temperature_K": null}, "ground_state": {"method": "r²SCAN", "program": "dft", "energy_above_hull_meV_per_atom": 184, "magnetic_order": "antiferromagnetic"}, "notes_on_the_results": {"notes": ["No value is given. The ground state has moments, which a run in PBEsol didn't keep, and this calculation is of the crystal without them.", "The run's numbers follow all the same. They may be far off.", "The DFT code relaxed the crystal again in r²SCAN, where its volume is 8.7% smaller and its cell's proportions change by 7%. Linear response gave its harmonic phonons and their coupling to the electrons, on a mesh that stands for a supercell 12 Å wide. The electrons' smearing of 0.4 eV, with which the phonons were calculated, can hide a weak charge-density wave. For the sums over the Fermi surface, the phonons and their coupling were interpolated onto a much denser mesh.", "Coupling: λ = 0.28, with 0.32 states per eV per atom at r²SCAN's Fermi level. The density of states is averaged over much less than 0.1 eV, and a mean over that range differs from it. The phonons that couple have a logarithmic mean of 21.3 meV and a root mean square of 24.8 meV, so λ⟨ω²⟩ = 171 meV². That product goes inversely as the mass of the atoms that move, so it weighs light atoms most, and compares the strength of scattering only between crystals of like masses. The highest phonon is 44.4 meV.", "Phonons under 21.4 meV give half of λ. By wavevector, the 33% of the zone that couples most strongly gives half. The three lowest of the 18 branches give 34%. By the atoms that move, Cr gives 0.09 and As gives 0.19.", "Transition: the isotropic Eliashberg equations give none down to 0.1 K with an assumed repulsion of μ* = 0.13, or even 0.10. The anisotropic equations, which let the gap vary over the Fermi surface as it can in a clean crystal, and follow the density of states away from the Fermi level, give 0.11 K.", "The coupling makes the electrons 1 + λ = 1.28 times as heavy, and with that their heat capacity over the temperature is γ = 2.88 mJ/(mol K²) per formula unit. The bands alone give a plasma energy of E = 2.1 eV and a Fermi speed of v = 0.28 × 10⁶ m/s, in the mean over directions. With no isotropic transition, no gap, penetration depth or coherence length is given.", "The remaining notes are on the crystal's structure and ground state.", "The crystal lies 184 meV per atom above another structure of this formula, one built by analogy with a form of CrSb₂, in space group Pnnm."]}, "run_times": {"this_property": ["r²SCAN single point, 2 runs (6 atoms): 8 s (108 k-points) and 36 s (1,080 k-points) on 4 vCPUs (Intel Xeon).", "r²SCAN relaxation, 2 runs (6 atoms, 432 k-points): 5 s (2 steps) and 8 s (8 steps) on 16 vCPUs (AMD EPYC).", "r²SCAN DFPT electron–phonon coupling with its ground state, Boltzmann resistivity and Eliashberg equations (6 atoms, 648 k-points, 24-point q-mesh, 12,288-point fine k- and q-mesh): 34 min on 60 vCPUs (Intel Xeon).", "Together these used 34 vCPU-hours."]}}